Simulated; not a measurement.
{"formula": "CsTl2Zn2Cl7", "space_group": "R32", "property": "effective masses", "method": {"name": "r²SCAN+rVV10 without spin–orbit coupling or phonons, as the bare bands' conductivity masses, averaged over each edge's carriers at 300 K", "program": "The DFT code and BoltzTraP2 26.3.1"}, "notes": ["A carrier's mass is the harmonic mean over directions.", "The distance to the next band is the least at one k-point, among the states within 0.1 eV of the edge.", "A density-of-states mass gives the effective density of states at 300 K, and can lie under the conductivity mass where a band isn't parabolic.", "Spin–orbit coupling on its heavy atoms can change the masses markedly.", "Values are capped at 50 mₑ. A heavier mass is only rough, and the interpolation's noise can make it far too light.", "Coordinates of k are in the reciprocal axes of the conventional cell.", "The remaining notes are on the crystal's structure and ground state.", "Without spin–orbit coupling, the gap in r²SCAN+rVV10 of a halide of Tl or Pb is typically about 10% too narrow.", "With spin–orbit coupling a gap in r²SCAN+rVV10 is usually too narrow, so it needn't be nearer the real one than the gap without."], "caution": "Some of these results are doubtful; see the notes after them.", "structure": {"cell": {"a": 6.581, "c": 32.316}, "sites": [["Cs", "3a", 0, 0, 0], ["Tl", "6c", 0, 0, 0.1907], ["Zn", "6c", 0, 0, 0.4269], ["Cl", "3b", 0, 0, 0.5], ["Cl", "18f", -0.005, 0.3436, 0.079]], "relaxed_in": "r²SCAN+rVV10", "starting_structure": "a calculated one from the Alexandria database"}, "values": {"electron_mass_mₑ": 0.9, "electron_masses_by_direction_mₑ": {"in the ab plane": 0.6, "along c": "over 50"}, "electron_density_of_states_mass_mₑ": 2.8, "effective_density_of_conduction_states_at_300_K_per_cm3": 1.2e+20, "conduction_bottom_at": "near k = (0.33, 0.33, 0.25)", "distance_to_the_next_conduction_band_eV": 1.01, "hole_mass_mₑ": 3.6, "hole_masses_by_direction_mₑ": {"in the ab plane": 4.8, "along c": 2.4}, "hole_density_of_states_mass_mₑ": 3.2, "effective_density_of_valence_states_at_300_K_per_cm3": 1.4e+20, "valence_top_at": "Γ", "distance_to_the_next_valence_band_eV": 0.0}, "ground_state": {"method": "r²SCAN+rVV10", "program": "dft", "energy_above_hull_meV_per_atom": 83, "magnetic_order": "none"}, "notes_on_the_results": {"notes": ["Electrons, whose edge lies at a point near k = (0.33, 0.33, 0.25): 0.60 mₑ in the ab plane and 2400 along c, with a harmonic mean of 0.90. Their density-of-states mass, with all bands and valleys, is 2.79 mₑ. At the edge's own wavevector, the next band lies 1.29 eV higher. Among the states within 0.1 eV of the edge, that vertical distance falls to about 1.01 eV."], "on_the_method": {"known_error": "We have no test on bands as narrow as its holes', whose masses depend strongly on the functional, and whose real carriers often hop as small polarons."}}, "run_times": {"this_property": ["r²SCAN+rVV10 single point with band energies, 5 runs (12 atoms, 36 k-points): from 11 s (bands at 28 k-points) to 42 s (bands at 166 k-points) on 16 vCPUs, summing to 2.1 min.", "r²SCAN+rVV10 single point with band energies (12 atoms, 36 k-points, bands at 1 k-point): 13 s on 4 vCPUs (Intel Xeon).", "BoltzTraP2, band interpolation and Boltzmann transport (12 atoms, 8 bands, 389 irreducible k-points): 5 s on 4 vCPUs (AMD EPYC).", "Together these used 36 vCPU-minutes."]}}